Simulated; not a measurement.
{"property": "adsorption energy", "adsorbate": "iPrOH", "adsorbate_name": "isopropanol", "adsorbate_formula": "C3H8O", "surface": "TiN(111), with a full layer of O in the places of the next N", "series": ["Adsorption of water and the alcohols, ROH, on TiN(111), with a full layer of O in the places of the next N, changing the group R", "Adsorption of iPrOH on TiN(111), changing how the surface is ended"], "definition": "The energy of the slab with one adsorbate, less those of the relaxed clean slab and the free adsorbate, so that a negative one means binding. It has no zero-point, thermal or spin–orbit term.", "method": "Plane-wave PAW DFT, with a dipole correction and Gaussian smearing of 0.2 eV, extrapolated to none. r²SCAN+rVV10 relaxed the slabs at a cutoff of 570 eV with a shifted 2×2 mesh, and their energies are single points with a shifted 3×3 mesh. rev-vdW-DF2 and vdW-DF2 each relaxed the lowest structure and its references again, with no search of its own (so a looser form may be lower in it) and with the slab scaled to its own lattice, at 510 eV (570 for vdW-DF2). The free adsorbate is in a box, at Γ with 0.01 eV of smearing, relaxed from a conformer that the learned potential OrbMol chose. The DFT code's cutoffs are the middle of a smooth edge, and its single points have its search for lower electronic states. The slab's runs have no spin.", "slab": "The slab was cut from the bulk crystal, with 7 atomic layers, of which 4 are Ti. The lowest 3 are held at the bulk's places. A held layer of O covers its back. Its cell has 48 Ti, 36 N and 24 O, and one adsorbate on one side, which is 1.08 per nm².", "search": "The learned potential PET-MAD with D3 and another learned potential proposed poses from 240 starts and 48 further moves. DFT took a few steps in 10 trials, and went on to relax 4. The search was for the whole molecule, and didn't look for its reactions, whose products may lie much lower. Starts were put in contact, so a barrier may lie between the gas and a structure here.", "known_errors": "This sort of face wasn't checked against measurements. On others r²SCAN+rVV10 mostly bound small adsorbates too strongly, with mean errors of 23% for atoms, radicals and CO on bare metals, 31% for other molecules there and 41% on bare conducting compounds. Against the RPA on its own structures, on Cu, Ru, Mo and TiN, r²SCAN+rVV10 bound molecules more strongly by 0.42 eV on average (44%, in 38 cases), and atoms and radicals by 0.45 eV (12%, in 17). rev-vdW-DF2 did so by 21% and 13%. In 70 random cases, two searches that were at least as thorough as this one differed by over 0.05 eV in five (by up to 1.2 eV, or about 50%), and in a sixth only one of them found a minimum with the molecule whole. So a lower structure is missed in a few per cent or more. In 25 cases, 1.3 to 2 times the area moved the energy by 0.02 eV on average (1%), and 0.19 at most. On ten metallic faces two more held layers moved CO's and O's energies by 0.06 eV on average (2%), and by 0.13 at most.", "notes": ["The full, ordered layer is an idealised ending."], "adsorption_energy_eV": {"r²SCAN+rVV10": -0.65, "rev-vdW-DF2": -0.54, "vdW-DF2": -1.16}, "agreement": "The 3 functionals agree on the sign. They span 0.62 eV, or 95% of r²SCAN+rVV10's value.", "in_r²SCAN+rVV10": {"geometry": {"about": "A bond here is a distance within 0.4 Å of the sum of two covalent radii, or 0.3 Å with H.", "binding": "Its O is bonded to 1 Ti of the surface. Within the slab 3 Ti–N bonds opened.", "bonds_to_the_surface": {"adsorbate O (which had bonds to 1 C and 1 H) to surface Ti (which had 3 N and 3 O among its neighbours)": {"ang": [2.05], "bond_index_ICOBI": [0.43]}}, "height_of_its_lowest_O_over_the_outermost_O_ang": 2.43, "its_most_changed_bonds_free_and_adsorbed_ang": {"C–O": [[1.432, 1.489]]}, "angles_free_and_adsorbed_deg": {"at its bonded O": [[108.0], [110.4]]}, "largest_move_in_the_slab_but_for_H_ang": {"Ti": 1.39}, "shortest_distance_to_its_periodic_images_ang": 6.08}, "parts_of_the_energy_eV": {"straining_the_slab": 1.41, "straining_the_adsorbate": 0.08, "between_its_periodic_images_without_the_slab": 0.0, "joining_the_two_in_those_shapes": -2.14}, "rVV10's_term_within_the_whole_eV": -0.22, "bader_charges_e": {"net_on_the_adsorbate's_atoms": 0.12, "at_its_closest_bonds_before_and_after": {"adsorbate O (which had bonds to 1 C and 1 H)": [-1.11, -1.15], "surface Ti (which had 3 N and 3 O among its neighbours)": [2.09, 2.19]}}, "dipole_of_the_free_adsorbate_debye": 1.6, "work_function_clean_and_covered_eV": [5.64, 3.15], "d_band_centre_of_the_clean_site_from_the_fermi_level_eV": {"Ti": 0.69}, "other_relaxed_structures": [{"binding": "Its O is bonded to 1 Ti of the surface.", "closest_bonds": ["adsorbate O (which had bonds to 1 C and 1 H) to surface Ti (which had 3 N and 3 O among its neighbours), 2.16 Å"], "energy_from_the_same_zero_eV": -0.6}], "structure": {"about": "In Å, from the slab's nearest atom, with z along the outward normal.", "cell_ang": [[10.347, 0.0, 0.0], [-5.174, 8.961, 0.0], [0.0, 0.0, 30.0]], "adsorbate": ["C -2.01 0.28 2.66", "C -0.67 0.87 2.96", "C -0.60 2.38 2.83", "O 0.29 0.25 2.01", "H -2.38 0.60 1.68", "H -1.98 -0.81 2.68", "H -2.73 0.62 3.40", "H -0.32 0.55 3.95", "H 0.41 2.75 2.99", "H -0.94 2.70 1.85", "H -1.25 2.83 3.59", "H 1.19 0.58 2.17"], "nearest_atoms_of_the_slab": ["Ti 0.00 0.00 0.00", "O -3.46 0.00 -0.45", "O -0.90 1.53 -0.34", "O 1.78 0.00 -0.32", "O -0.87 4.48 -0.46", "O -0.90 -1.53 -0.30", "Ti -2.58 1.46 -1.50", "O -3.46 2.99 -0.46", "Ti 0.02 2.96 -1.49", "O 1.72 2.98 -0.44", "Ti -2.59 -1.47 -1.48", "N 0.88 1.52 -2.67", "N -1.77 -0.01 -2.67", "N 0.88 -1.53 -2.66"]}}, "as_the_other_functionals_relaxed_it": {"rev-vdW-DF2": {"lattice_longer_by_percent": 0.1, "bond_from_its_O_to_Ti_ang": 2.06}, "vdW-DF2": {"lattice_longer_by_percent": 2.5, "bond_from_its_O_to_Ti_ang": 2.1}}, "orbital_levels_from_the_vacuum_eV": {"about": "An empty level within 1.2 eV of the vacuum is left out.", "r²SCAN+rVV10": {"free_adsorbate": {"highest_filled": -6.49}}}, "runs_below": "They are those on the slab with its adsorbate, and any that ran out of memory. The references' had like inputs, and are left out with their warnings. The first steps were stopped after six on purpose, which the DFT code can call a failure.", "run_times": ["relaxations with a learned potential, and not DFT (120 atoms): 14 s on one shared H100.", "search for poses with the learned potential PET-MAD-S 1.6.0 and D3 (120 atoms): 1,611 s on 16 vCPUs (AMD EPYC).", "r²SCAN+rVV10 first steps from several poses in the DFT code, 3 runs (120 atoms): 709 to 1,370 s each on 8 vCPUs (Intel Xeon).", "r²SCAN+rVV10 relaxation, 4 runs (120 atoms): 588 to 1,964 s each on 8 vCPUs (AMD EPYC, Intel Xeon).", "run in the DFT code that needed more memory, 2 runs: 558 to 1,501 s each on 8 vCPUs (AMD EPYC, Intel Xeon).", "r²SCAN+rVV10 single point (120 atoms): 406 s on 16 vCPUs (AMD EPYC).", "r²SCAN+rVV10 single point (120 atoms): 1,098 s on 8 vCPUs (Intel Xeon).", "rev-vdW-DF2 relaxation (120 atoms): 612 s on 8 vCPUs (Intel Xeon).", "rev-vdW-DF2 single point (120 atoms): 236 s on 8 vCPUs (Intel Xeon).", "vdW-DF2 relaxation (120 atoms): 586 s on 8 vCPUs (Intel Xeon).", "vdW-DF2 single point (120 atoms): 235 s on 8 vCPUs (Intel Xeon)."]}